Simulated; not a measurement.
{"formula": "BaMgSi", "space_group": "Pnma", "property": "spin–orbit splittings at the band edges", "method": {"name": "r²SCAN with spin–orbit coupling", "program": "dft", "known_error": "In our tests on 11 semiconductors with no atom heavier than tellurium, r²SCAN's split-off energies were typically 5% under the measured ones (in Carrier and Wei, arXiv:cond-mat/0403409), while its gaps are usually too narrow, and its spin splittings have had only one test against measurement (Sakano et al., arXiv:1205.3005)."}, "notes": ["The bands, and so the gap, were made self-consistent with spin–orbit coupling, with no atom moved.", "The crystal has an inversion, which with time reversal keeps every level twofold, so no band's spins are split.", "Coordinates of k are in the reciprocal axes of the conventional cell."], "caution": "The crystal's structure or ground state is in some doubt; see the notes after the results.", "structure": {"cell": {"a": 8.227, "b": 4.787, "c": 8.505}, "sites": [["Ba", "4c", 0.0125, 0.25, 0.18], ["Mg", "4c", 0.1411, 0.25, 0.5672], ["Si", "4c", 0.2989, 0.25, 0.8928]], "relaxed_in": "r²SCAN", "starting_structure": "a calculated one from the Open Quantum Materials Database"}, "values": {"r²SCAN_gap_without_the_coupling_eV": 0.28, "r²SCAN_gap_with_the_coupling_eV": 0.27, "valence_top_at": "Γ", "conduction_bottom_at": "near k = (0, 0.04, 0)", "valence_spin_splitting_meV": 0, "valence_spin_splitting_coefficient_α_eV_Å": 0, "conduction_spin_splitting_meV": 0, "conduction_spin_splitting_coefficient_α_eV_Å": 0}, "ground_state": {"method": "r²SCAN", "program": "dft", "energy_above_hull_meV_per_atom": 53, "magnetic_order": "none"}, "notes_on_the_results": {"notes": ["Without the coupling, the valence edge at Γ has three levels within 196 meV. With it, the second pair of levels there lies 30 meV lower than the first, and the third 213 meV lower. The closest fit to one threefold level has a split-off energy of 48 meV. That doesn't count as a value, since unrelated levels can fit so small an energy by chance.", "Without the coupling, the conduction edge isn't a threefold level that lies clear of the other bands, so it gets no split-off energy.", "The remaining notes are on the crystal's structure and ground state.", "The crystal lies 53 meV per atom above another structure of this formula, a measured one (COD 9008329) in space group P4/nmm.", "In r²SCAN, a gap as narrow as this crystal's is often half the real one, or less."]}, "run_times": {"this_property": ["r²SCAN+SOC single point with band energies (12 atoms, 54 k-points, with a search for the band edges over many further k-points): 22 s on 16 vCPUs (AMD EPYC)."]}}